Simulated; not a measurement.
{"formula": "Ca2AgCoN2", "space_group": "Pmmm", "property": "magnetocrystalline anisotropy and orbital moments", "method": {"name": "r²SCAN with spin–orbit coupling, by second variation with a local stand-in for r²SCAN's exchange–correlation kernel in the spins' response", "program": "dft", "known_error": "Our tests hardly cover such a crystal, and so don't give its error."}, "notes": ["Orbital moments are means over a site's atoms, within atomic spheres, in second variation, and positive where parallel to the atom's spin.", "The finest k-mesh has 600 points, with 113 empty bands and a smearing of 0.05 eV.", "The anisotropy is for 0 K, and includes the dipolar energy. We haven't tested the orbital moments against measurements.", "The remaining notes are on the crystal's structure and ground state.", "r²SCAN can choose the wrong magnetic order, or give one to a crystal that really has none."], "caution": "Some of these results are doubtful; see the notes after them.", "values": {"anisotropy_constant_MJ_per_m3": 0.11, "anisotropy_energy_meV_per_magnetic_atom": 0.068, "easy_axis": "b", "hard_axis": "a", "direction_is_clear_of_the_known_error": null, "orbital_moments_μB": {"spins along b": {"Co": 0.066}, "spins along c": {"Co": 0.058}}}, "structure": {"cell": {"a": 3.513, "b": 4.108, "c": 6.709}, "sites": [["Ag", "1a", 0, 0, 0], ["Ca", "2t", 0.5, 0.5, 0.2504], ["Co", "1c", 0, 0, 0.5], ["N", "1d", 0.5, 0, 0.5], ["N", "1e", 0, 0.5, 0]], "relaxed_in": "r²SCAN", "starting_structure": "a calculated one from the Open Quantum Materials Database"}, "ground_state": {"method": "r²SCAN", "program": "dft", "energy_above_hull_meV_per_atom": 130, "magnetic_order": "antiferromagnetic"}, "notes_on_the_results": {"notes": ["In the calculated order, spins are opposed in all of the Co–Co pairs at 3.51 Å and in all at 4.11 Å. The real crystal's pattern can be another.", "These values may be far off, even in sign, since it is an insulator whose Co has 4 of one spin's d orbitals, and 2 of the other's, over 80% full.", "Spin–orbit coupling is added to the collinear state by second variation. In r²SCAN the spin moments within atomic spheres are Co ±1.37 μB. Without spin–orbit coupling, and on a rough k-mesh, the gap is about 0.6 eV.", "The easiest direction comes out as b. Spins along c cost 0.068 meV per magnetic atom more, and along a, the hardest, 0.505. The barrier between the first two is K = 0.113 MJ/m³, to within about 0.004 from the k-points and their smearing. In our tests on insulators semilocal functionals have missed by as much as this K, so which direction is easiest is in some doubt.", "In meV per magnetic atom, the energy along c less that along b is made of +0.071 from spin–orbit coupling in second variation and −0.003 from the dipolar fields of every atom's moment, an anion's too (without a sample's shape). Half the change in each element's spin–orbit energy is Ag −0.006, Ca +0.000, Co +0.077, N +0.000. That splits what two elements cause together equally between them, and would add up to the first part if second order were exact.", "The DFT code's own check of how the spins respond is poor here, so second variation may be far off a self-consistent result.", "The remaining notes are on the crystal's structure and ground state.", "Without a U, the gap in r²SCAN of a compound with moments on an open d shell can be several times too narrow."]}, "run_times": {"this_property": ["r²SCAN single point with force-theorem magnetic anisotropy (12 atoms, 75 k-points, spin-polarised): 64 s on 4 vCPUs (Intel Xeon).", "r²SCAN single point with force-theorem magnetic anisotropy (12 atoms, 75 k-points, 600-point k-mesh for the non-self-consistent bands, spin-polarised): 94 s on 16 vCPUs (Intel Xeon).", "pymatgen, Ewald sums of magnetic dipoles: 2 s on 4 vCPUs (AMD EPYC).", "Together these used 29 vCPU-minutes."]}}